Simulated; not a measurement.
{"material": "amorphous SiO₂/largely crystalline HfO₂ with an oxide layer of 75% V and 25% Ge", "family": "dipole layers between amorphous silica and largely crystalline hafnia", "design": {"dopant": "Ge", "codopant": "V", "share": 75}, "added_cations_1e14_per_cm2": {"Ge": 1.81, "V": 5.44}, "method": "Learned potentials made this structure. NEP89 quenched the two films, and PET-MAD relaxed them, and then, with every mass set to 25 u, melted the middle of the stack at 5000 K, held it at 3200 K for 4.5 ps, cooled it to 1400 K in 9 ps and then to 100 K, and relaxed it. r²SCAN at 500 eV (PAW, Γ point, dipole correction) then relaxed it for up to 12 steps, towards 0.12 eV/Å. Atoms tagged 0 stayed where the potentials put them, and those tagged 2 moved as one body. The undoped stacks' and crystalline oxides' values were calculated beforehand in the DFT code, with the same PAW files. A threshold shift is the vacuum step of a blank, which is the same stack with a layer of HfO₂, less this stack's.", "check_against_measurements": "This method missed its check: for six elements, differences between mean shifts were 0.32 V off, where 0.25 was allowed and predicting no change gives 0.44. That supports a large change's direction, and not its size. The other quantities are unchecked. No measured shift was compared for Ge. No measured shift was compared for V.", "limits": "There is no silicon channel, gate metal or fixed charge, and the layer was put at the interface by hand. The potentials have no explicit long-range electrostatics. PET-MAD's energies favour large dipoles more than r²SCAN's do, so it probably exaggerates differences between layers. The slab's free faces can set its gap. The melt's height is fixed by an assumed volume for each oxide, which the added thickness mostly repeats.", "note": "This is one small glass. Its step scatters from glass to glass by 0.6 to 1.2 V, depending on the layer, so only the mean of many is a prediction. A state's shares are as the DFT code divides it among the atoms, and another division would give other shares.", "zero_of_the_shifts": "The blank only adds HfO₂ to HfO₂, which should shift nothing, yet its vacuum step lies 0.26 ± 0.05 V from that of the stack with no layer, for an unknown cause. So the zero of these shifts is unsure by about that much, and those from the blank were mostly more negative than the measured ones.", "threshold_shift_of_all_cells_V": {"mean": -0.283, "standard_error": 0.065, "cells": 126, "mean_from_the_stack_with_no_layer": -0.012}, "r2SCAN": {"vacuum_step_hafnia_less_silica_eV": -0.819, "slab_gap_eV": 2.025, "highest_filled_state_shares": {"Si": 0.0, "O": 0.95, "Hf": 0.04, "V": 0.0, "Ge": 0.0}, "lowest_empty_state_shares": {"Si": 0.0, "O": 0.27, "Hf": 0.03, "V": 0.7, "Ge": 0.0}, "threshold_shift_V": -0.573, "largest_force_left_eV_per_angstrom": 0.05, "dopants": {"Ge": {"effective_coordination_number": 3.96, "oxygen_bond_angstrom": 1.754, "share_of_its_oxygens_on_Si": 0.62, "share_of_its_oxygens_on_Hf": 0.25}, "V": {"effective_coordination_number": 4.01, "oxygen_bond_angstrom": 1.729, "share_of_its_oxygens_on_Si": 0.05, "share_of_its_oxygens_on_Hf": 0.73}}, "Si_O_Si_bridges": 44, "oxygens_on_one_Si": 8, "O_O_bonds": 0}, "structure_from_the_learned_potentials": {"cell_angstrom": [10.5, 10.5, 30.0], "elements": "Si O O O O O O O O O Si Si O Si O O O O O Si O O Si Si Si O O Si O O O O O Si Si Si Si O O O Si O Si O O Si O Si O O O O O O O Si Si O O Si O Si Si O O Si O O O O O Si Hf Hf O Hf Hf O O O Hf O Hf O O O O O O O O O O O Hf Hf O O O O O O O O O O O Hf O O O Hf O Hf Hf O Hf O O Hf O Hf Hf O O Hf O O Hf O O Hf Hf O Hf O O O Hf O Hf O O Hf O O O O V V O V O O O V O O O O O Ge O O O Ge V V O O O", "tags": "010010000000111110100001100110100011110101010110101010110010011000011110111212122212222222211122112221121221121212111212122211122111212111121221111111111111111111111111111", "positions_angstrom": [[1.001, 0.464, 6.348], [0.799, 9.314, 10.112], [0.733, 9.462, 5.722], [10.414, 1.648, 6.007], [2.653, 8.858, 12.084], [9.079, 9.995, 8.686], [3.467, 5.588, 7.561], [7.79, 6.24, 5.36], [2.524, 7.428, 5.735], [0.857, 7.606, 7.673], [3.625, 1.691, 6.812], [9.263, 5.832, 5.943], [9.143, 1.915, 12.401], [3.115, 6.016, 16.614], [3.912, 4.989, 15.606], [6.291, 1.957, 12.42], [7.369, 6.658, 11.705], [1.061, 4.887, 7.91], [0.582, 0.054, 12.375], [0.24, 6.236, 8.303], [2.949, 3.075, 7.299], [9.174, 3.035, 8.04], [0.988, 7.881, 6.071], [8.162, 5.292, 11.381], [2.35, 3.791, 11.352], [4.939, 6.402, 5.412], [7.831, 2.153, 5.982], [0.085, 1.492, 11.726], [0.469, 7.704, 12.145], [4.55, 7.909, 7.492], [4.86, 1.833, 10.235], [6.599, 3.22, 8.04], [0.977, 0.293, 7.954], [2.572, 4.368, 8.173], [7.713, 2.529, 11.873], [0.05, 10.437, 9.21], [0.494, 6.218, 11.478], [7.442, 9.036, 10.546], [10.41, 6.859, 5.35], [5.488, 8.486, 12.268], [3.802, 6.824, 6.527], [7.766, 2.345, 10.254], [9.294, 2.764, 6.416], [8.074, 4.832, 9.799], [5.089, 1.95, 6.144], [6.475, 7.844, 11.097], [2.675, 3.97, 9.753], [7.906, 3.385, 9.017], [7.562, 4.09, 12.259], [3.947, 0.714, 8.045], [4.081, 0.674, 12.52], [9.305, 6.053, 7.567], [10.37, 1.241, 10.144], [6.349, 5.993, 7.522], [1.784, 5.265, 11.817], [4.76, 2.005, 11.848], [7.565, 9.588, 9.016], [6.233, 4.165, 5.585], [0.303, 6.411, 9.883], [6.339, 5.727, 5.916], [6.504, 0.295, 8.79], [4.969, 0.546, 9.261], [1.1, 9.141, 11.701], [2.498, 0.951, 5.9], [7.126, 8.416, 7.997], [6.422, 2.822, 6.453], [9.533, 4.225, 5.691], [9.67, 5.435, 11.938], [5.669, 7.209, 9.83], [3.758, 3.29, 12.068], [4.456, 9.746, 10.085], [5.906, 7.376, 8.227], [2.155, 2.218, 20.746], [8.573, 2.412, 20.621], [5.185, 8.51, 18.958], [8.802, 7.049, 24.221], [5.297, 10.318, 20.27], [1.798, 8.303, 22.636], [3.565, 9.455, 20.985], [1.801, 0.328, 22.831], [3.551, 9.715, 23.12], [5.301, 8.303, 22.638], [7.768, 4.244, 17.287], [0.054, 5.899, 24.644], [3.551, 3.092, 24.591], [8.801, 5.576, 22.835], [0.051, 8.339, 24.593], [5.299, 3.052, 22.635], [7.047, 3.091, 24.591], [7.05, 8.341, 24.596], [3.552, 0.652, 24.645], [2.276, 6.551, 20.418], [1.619, 6.476, 16.309], [6.966, 9.528, 21.034], [3.551, 4.464, 23.12], [0.051, 9.714, 23.123], [0.095, 1.871, 20.687], [5.056, 0.34, 18.206], [0.052, 3.091, 24.589], [7.05, 0.652, 24.65], [1.801, 3.054, 22.635], [6.644, 1.56, 20.504], [10.413, 4.61, 21.059], [3.552, 5.901, 24.647], [9.72, 0.688, 15.717], [8.8, 8.303, 22.638], [5.303, 0.328, 22.831], [8.559, 9.596, 16.513], [8.055, 8.906, 18.447], [5.3, 5.578, 22.832], [3.57, 4.078, 20.93], [7.05, 9.714, 23.125], [6.065, 3.059, 18.225], [1.802, 7.048, 24.218], [5.376, 3.165, 20.488], [1.716, 3.461, 19.341], [3.905, 9.097, 17.392], [8.8, 0.327, 22.836], [2.727, 0.089, 16.556], [5.302, 1.799, 24.218], [8.716, 3.66, 19.041], [8.801, 1.799, 24.22], [5.3, 7.049, 24.221], [7.049, 5.902, 24.645], [10.406, 9.736, 18.102], [8.773, 8.885, 20.371], [8.877, 0.494, 19.757], [0.052, 0.652, 24.645], [1.802, 1.801, 24.218], [8.575, 6.004, 17.825], [10.273, 7.526, 19.643], [1.852, 8.524, 20.446], [7.05, 4.465, 23.12], [0.151, 1.848, 17.925], [0.052, 4.464, 23.119], [7.771, 6.949, 20.174], [7.085, 4.124, 20.995], [4.865, 9.418, 15.409], [9.332, 5.612, 19.794], [1.804, 5.579, 22.828], [6.779, 7.318, 18.44], [3.547, 8.342, 24.59], [8.8, 3.053, 22.636], [0.443, 7.53, 17.583], [4.785, 1.811, 15.807], [6.107, 5.686, 17.379], [1.512, 2.424, 15.552], [2.208, 8.414, 18.35], [10.407, 2.122, 16.251], [0.131, 0.578, 19.186], [6.85, 8.239, 16.569], [5.781, 1.615, 17.247], [9.769, 8.148, 16.149], [9.329, 3.424, 16.195], [4.093, 1.524, 20.55], [6.2, 8.49, 14.988], [5.993, 6.754, 14.55], [6.765, 4.102, 15.501], [4.078, 7.309, 16.633], [7.255, 1.0, 16.84], [1.809, 0.392, 19.634], [4.176, 9.587, 11.798], [3.206, 2.352, 17.751], [0.627, 5.587, 18.537], [0.134, 9.551, 21.016], [5.636, 5.402, 15.626], [2.066, 5.144, 19.402], [3.024, 1.741, 16.302], [3.206, 5.338, 18.122], [7.536, 9.44, 14.574], [1.216, 2.676, 11.777]]}, "structure_after_r2SCAN": {"cell_angstrom": [10.5, 10.5, 30.0], "elements": "Si O O O O O O O O O Si Si O Si O O O O O Si O O Si Si Si O O Si O O O O O Si Si Si Si O O O Si O Si O O Si O Si O O O O O O O Si Si O O Si O Si Si O O Si O O O O O Si Hf Hf O Hf Hf O O O Hf O Hf O O O O O O O O O O O Hf Hf O O O O O O O O O O O Hf O O O Hf O Hf Hf O Hf O O Hf O Hf Hf O O Hf O O Hf O O Hf Hf O Hf O O O Hf O Hf O O Hf O O O O V V O V O O O V O O O O O Ge O O O Ge V V O O O", "tags": "010010000000111110100001100110100011110101010110101010110010011000011110111212122212222222211122112221121221121212111212122211122111212111121221111111111111111111111111111", "positions_angstrom": [[1.001, 0.464, 6.348], [0.772, 9.291, 10.104], [0.733, 9.462, 5.722], [10.414, 1.648, 6.007], [2.632, 8.818, 12.025], [9.079, 9.995, 8.686], [3.467, 5.588, 7.561], [7.79, 6.24, 5.36], [2.524, 7.428, 5.735], [0.857, 7.606, 7.673], [3.625, 1.691, 6.812], [9.263, 5.832, 5.943], [9.161, 1.901, 12.395], [2.667, 5.565, 15.959], [3.468, 4.552, 14.951], [6.303, 1.894, 12.384], [7.408, 6.649, 11.685], [1.061, 4.887, 7.91], [0.59, 0.035, 12.365], [0.24, 6.236, 8.303], [2.949, 3.075, 7.299], [9.174, 3.035, 8.04], [0.988, 7.881, 6.071], [8.173, 5.262, 11.379], [2.368, 3.782, 11.349], [4.939, 6.402, 5.412], [7.831, 2.153, 5.982], [0.106, 1.482, 11.723], [0.447, 7.679, 12.149], [4.55, 7.909, 7.492], [4.85, 1.82, 10.224], [6.599, 3.22, 8.04], [0.977, 0.293, 7.954], [2.572, 4.368, 8.173], [7.721, 2.501, 11.866], [0.05, 10.432, 9.209], [0.494, 6.192, 11.48], [7.416, 9.03, 10.544], [10.41, 6.859, 5.35], [5.415, 8.375, 12.206], [3.802, 6.824, 6.527], [7.786, 2.335, 10.246], [9.294, 2.764, 6.416], [8.072, 4.827, 9.793], [5.089, 1.95, 6.144], [6.486, 7.801, 11.067], [2.689, 3.968, 9.749], [7.906, 3.385, 9.017], [7.552, 4.062, 12.243], [3.947, 0.714, 8.045], [4.06, 0.643, 12.472], [9.305, 6.053, 7.567], [10.387, 1.232, 10.143], [6.349, 5.993, 7.522], [1.8, 5.255, 11.811], [4.766, 1.979, 11.837], [7.565, 9.588, 9.016], [6.233, 4.165, 5.585], [0.297, 6.407, 9.885], [6.339, 5.727, 5.916], [6.504, 0.295, 8.79], [4.97, 0.536, 9.256], [1.073, 9.112, 11.691], [2.498, 0.951, 5.9], [7.126, 8.416, 7.997], [6.422, 2.822, 6.453], [9.533, 4.225, 5.691], [9.684, 5.379, 11.924], [5.674, 7.164, 9.817], [3.778, 3.274, 12.058], [4.478, 9.718, 10.067], [5.906, 7.376, 8.227], [1.786, 1.708, 20.166], [8.182, 1.893, 20.038], [4.765, 8.023, 18.37], [8.413, 6.495, 23.641], [4.903, 9.788, 19.705], [1.409, 7.749, 22.057], [3.163, 8.908, 20.4], [1.412, -0.225, 22.252], [3.162, 9.162, 22.541], [4.911, 7.75, 22.059], [7.312, 3.726, 16.703], [-0.335, 5.345, 24.065], [3.162, 2.538, 24.012], [8.412, 5.023, 22.255], [-0.338, 7.785, 24.014], [4.91, 2.499, 22.056], [6.658, 2.537, 24.011], [6.661, 7.788, 24.016], [3.163, 0.098, 24.065], [1.857, 5.99, 19.802], [1.176, 6.047, 15.676], [6.575, 9.003, 20.457], [3.162, 3.91, 22.541], [-0.338, 9.16, 22.543], [-0.283, 1.346, 20.099], [4.648, -0.144, 17.64], [-0.338, 2.537, 24.01], [6.661, 0.098, 24.07], [1.412, 2.5, 22.056], [6.263, 1.04, 19.917], [9.971, 4.073, 20.46], [3.162, 5.348, 24.068], [9.321, 0.184, 15.185], [8.411, 7.75, 22.059], [4.914, -0.226, 22.251], [8.152, 9.103, 15.981], [7.612, 8.412, 17.892], [4.911, 5.024, 22.252], [3.182, 3.517, 20.359], [6.661, 9.16, 22.545], [5.613, 2.573, 17.663], [1.413, 6.495, 23.639], [4.99, 2.637, 19.922], [1.301, 2.969, 18.775], [3.491, 8.618, 16.809], [8.411, -0.227, 22.256], [2.299, -0.422, 15.945], [4.912, 1.245, 23.639], [8.285, 3.125, 18.437], [8.412, 1.246, 23.641], [4.911, 6.495, 23.641], [6.66, 5.349, 24.065], [9.987, 9.235, 17.536], [8.381, 8.38, 19.787], [8.491, -0.021, 19.196], [-0.338, 0.098, 24.066], [1.413, 1.247, 23.639], [8.085, 5.483, 17.26], [9.862, 7.002, 19.048], [1.459, 7.971, 19.875], [6.66, 3.911, 22.54], [-0.255, 1.341, 17.355], [-0.337, 3.911, 22.54], [7.367, 6.437, 19.603], [6.703, 3.602, 20.412], [4.505, 8.998, 14.85], [8.892, 5.079, 19.2], [1.414, 5.025, 22.249], [6.353, 6.811, 17.88], [3.158, 7.789, 24.011], [8.411, 2.499, 22.057], [0.027, 7.058, 17.004], [4.342, 1.365, 15.24], [5.63, 5.204, 16.798], [1.081, 1.943, 14.975], [1.805, 7.926, 17.775], [9.982, 1.634, 15.685], [-0.248, 0.079, 18.629], [6.421, 7.722, 16.004], [5.337, 1.141, 16.672], [9.317, 7.638, 15.595], [8.872, 2.91, 15.625], [3.701, 0.99, 19.977], [5.825, 8.052, 14.415], [5.58, 6.3, 13.985], [6.287, 3.606, 14.928], [3.631, 6.858, 16.008], [6.821, 0.563, 16.255], [1.428, -0.102, 19.045], [4.147, 9.557, 11.766], [2.769, 1.829, 17.19], [0.163, 5.068, 17.882], [-0.243, 9.034, 20.425], [5.197, 4.947, 15.042], [1.607, 4.64, 18.732], [2.583, 1.237, 15.728], [2.741, 4.842, 17.45], [7.198, 9.007, 14.085], [1.24, 2.66, 11.761]]}, "run_times": ["melt and quench of 2 cells with the learned potential PET-MAD, 64 runs (171 atoms): 2,425 to 5,981 s each on 4 vCPUs (AMD EPYC, Intel Xeon).", "r²SCAN relaxation, 128 runs (171 atoms): 120 to 1,253 s each on 16 vCPUs (AMD EPYC, Intel Xeon).", "HSE06 single point, 4 runs (171 atoms): 640 to 1,909 s each on 16 vCPUs (AMD EPYC, Intel Xeon)."]}